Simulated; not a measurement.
{"formula": "Ti2Pd3Au", "space_group": "P4mm", "property": "electric field gradients and quadrupole couplings", "method": {"name": "r²SCAN", "program": "our DFT code", "known_error": "These runs use's own PAW data, which differ from the ground state's."}, "notes": ["The gradients are for atoms at rest. Vzz is the tensor's principal value of largest size. A coupling is the size of eQVzz/h, for the isotope's tabulated quadrupole moment Q (Stone, IAEA, INDC(NDS)-0833, 2021). A site's number counts its element's sites in the structure's order.", "Spin–orbit coupling is left out, which can move the gradients at and beside Au. In our tests it moved some heavy elements' by next to nothing, and Bi's in Bi₂Se₃ by over half."], "structure": {"cell": {"a": 3.307, "c": 8.557}, "sites": [["Ti", "1a", 0, 0, 0], ["Ti", "1b", 0.5, 0.5, 0.4849], ["Pd", "1a", 0, 0, 0.3285], ["Pd", "1a", 0, 0, 0.6448], ["Pd", "1b", 0.5, 0.5, 0.1487], ["Au", "1b", 0.5, 0.5, 0.8274]], "relaxed_in": "r²SCAN", "starting_structure": "a guess, made by putting other elements into another crystal's structure, and relaxing or resizing it with learned potentials"}, "values": {"sites": {"Ti1": {"Vzz_1e21_V_per_m2": 0.13, "asymmetry": 0.0, "isotope": "49Ti", "quadrupole_coupling_size_MHz": 0.775, "highest_NQR_line_MHz": 0.166}, "Ti2": {"Vzz_1e21_V_per_m2": 1.2, "asymmetry": 0.0, "isotope": "49Ti", "quadrupole_coupling_size_MHz": 7.18, "highest_NQR_line_MHz": 1.54}, "Pd1": {"Vzz_1e21_V_per_m2": -8.48, "asymmetry": 0.0, "isotope": "105Pd", "quadrupole_coupling_size_MHz": 135, "highest_NQR_line_MHz": 40.6}, "Pd2": {"Vzz_1e21_V_per_m2": -8.61, "asymmetry": 0.0, "isotope": "105Pd", "quadrupole_coupling_size_MHz": 137, "highest_NQR_line_MHz": 41.2}, "Pd3": {"Vzz_1e21_V_per_m2": -7.45, "asymmetry": 0.0, "isotope": "105Pd", "quadrupole_coupling_size_MHz": 119, "highest_NQR_line_MHz": 35.6}, "Au": {"Vzz_1e21_V_per_m2": -18.9, "asymmetry": 0.0, "Vzz_axis": "along c (along its bonds to Pd and Ti)", "isotope": "197Au", "quadrupole_coupling_size_MHz": 250, "highest_NQR_line_MHz": 125}}}, "ground_state": {"method": "r²SCAN", "program": "our DFT code", "energy_above_hull_meV_per_atom": 0, "magnetic_order": "none"}, "notes_on_the_results": {"notes": ["By Löwdin's projections in our DFT code, Au's d orbitals hold 9.60 electrons, and dxy + dx²−y² − (dxz + dyz)/2 − dz² is +0.03, with z along the axis of Vzz. These counts move charge from anions to cations, so they compare only between sites with like neighbours, and to about 0.03 electron. A positive imbalance makes Vzz more positive, but uneven p orbitals, which aren't counted, often outweigh it.", "The gradient at Pd1, Pd2 and Pd3 is what is left of large parts that cancel. In our repeats of gradients over 0.3 × 10²¹ V/m² that passed our other checks, our DFT code's and VASP's sizes differed by over a quarter at 3 of 36 sites of Pd.", "The gradient at Au is less sure than the known error says. Those of linear gold(I) were 11 to 38% too small, and those of square-planar gold(III) up to 1.9 mm/s off, most of all where the measured one is near zero.", "At Ti1, Ti2, Pd1, Pd2 and Pd3, a coarser mesh of k-points may change the gradient by up to a quarter, or by 0.04 × 10²¹ V/m² where it is small."]}, "run_times": {"this_property": ["Our DFT code, r²SCAN single point with electric field gradients (6 atoms, 4,332 k-points): 1.9 min on 4 vCPUs (Intel Xeon).", "Our DFT code, r²SCAN single point with electric field gradients on a coarser k-mesh as a check (6 atoms, 1,960 k-points): 19 s on 4 vCPUs (Intel Xeon).", "Our DFT code, r²SCAN single point (6 atoms, 968 k-points): 24 s on 4 vCPUs (AMD EPYC).", "Together these used 11 vCPU-minutes."]}}